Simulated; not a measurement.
{"sort": "first ligand exchange", "process": "Steps of this sort occur in a precursor's half-cycle of atomic layer deposition. These molecules and this surface are one of many combinations that were calculated for comparison, and need not be a working process.", "equation": "O–H* + Sn(NMe₂)₄ → O–Sn(NMe₂)₃* + HNMe₂", "notation": "A star marks what is bound to the surface. NMe₂ is dimethylamido.", "molecules": ["Sn(NMe₂)₄, tetrakis(dimethylamido)tin (TDMASn)", "HNMe₂, dimethylamine"], "series": [{"series": "on several surfaces: Sn(NMe₂)₄ binds at X–H and loses NMe₂ as HNMe₂", "what_changes": "the surface"}, {"what_changes": "the central atom M", "here": "Sn"}, {"what_changes": "the number of ligands already lost", "here": 0}], "method": {"slab": "The slab was cut from the bulk crystal, with 7 atomic layers and an H-capped back. The lowest 2 layers and their H are held. The best arrangements from annealing with the learned potential PET-MAD-S were at most 0.01 eV lower in DFT. The cell has r²SCAN+rVV10's own lattice constants. For this record DFT relaxed all but the 32 held atoms of the slab's 84 (Si₅₆H₂₄O₄), in a periodic cell of 10.87 by 10.87 Å at 90° (1.18 nm²) that is 30 Å high.", "dft": "Plane-wave PAW DFT in our DFT code, with a cutoff of 540 eV (around which the plane waves fade out), a 2×2 mesh of k-points shifted from Γ by 0.5 and 0.5 of a step, Gaussian smearing of 0.01 eV and a dipole correction. Each gas is one molecule in a box, at the same cutoff. Structures were converged on r²SCAN+rVV10's own forces, to 0.03 eV/Å unless a doubt says otherwise, by our optimiser, in which a learned potential only chooses the next point. Each energy is then a single point with a search for lower electronic states, magnetic ones included. The values in HSE06-D3(BJ), rev-vdW-DF2, RPBE and ωB97M-V are such single points on r²SCAN+rVV10's structures, and not those methods' own minima or saddles. RPBE has no dispersion term, so can put a state that dispersion binds, as it does a large adsorbed molecule, far too high.", "search": "Paths were searched with the potential PET-MAD (PET-MAD-S 1.6, learned from r²SCAN without spin), with D3(BJ) added. From 4 choices of reacting atoms it relaxed 224 poses with the bonds half made, tried to climb from 32 of them to saddles, and drove the bonds from 20 other starts, and found 48 paths, repeats included. The choices were of these sorts: at an OH bonded to one Si, with that group's own hydrogen; at an OH bonded to one Si, with that group's own hydrogen, from a start that also touches an OH bonded to one Si. A second learned potential made 183 further searches for saddles and relaxed 200 poses of the adsorbed gas. The path that is given began as the second potential's proposal. 10 of the lowest paths were then tried in DFT. The record gives one that runs downhill from the gas if there is one, and otherwise the lowest, preferring those without side reactions. Each saddle has a negative curvature in DFT, and was followed down on both sides. A lower path, or another reaction altogether, may exist. Any barrier between the gas and the path's start wasn't searched for in DFT.", "zero_point_terms": "They are harmonic, from the vibrations of 16 atoms at and around the reacting bonds, with all the others held. Each is for r²SCAN+rVV10's own states, and needn't suit a method whose value is between others. None is given for a value whose free molecule isn't wholly among those atoms.", "warnings": "The optimiser's points go through the program's interface for dynamics, which can warn of a trajectory's energy whenever the search jumps to an unrelated structure. A real change of electronic state at a given structure shows against its single point, and is then listed as a doubt."}, "known_errors": ["This sort of step missed our check against measurements. Against 4 measured apparent activation energies, of silanes with silica's OH and of water with Al–CH₃, with zero-point terms added, r²SCAN+rVV10 was off by 0.27 eV on average (31% of their mean size), and too low in 2. On the same structures the error was 0.26 eV (30%) in HSE06-D3(BJ), 0.28 eV (33%) in rev-vdW-DF2, 0.48 eV (56%) in RPBE. Of 5 differences over 0.3 eV between those cases, r²SCAN+rVV10 had the right sign in 3, and was off by 0.45 eV (55%) on average. One reference was measured in supercritical CO₂, and one is our slope through two measured rates. No barrier of a metal precursor, or on a nitride, was checked. As a rough test of energies, one molecule's ligand exchanges in r²SCAN+rVV10 released this share of a whole cycle's measured heat, which includes the film's condensation: 72% for Al₂O₃.", "In 97 random steps of this kind, searched with one potential, a second search with twice the tries found a path more than 0.1 eV lower, or one with no barrier, in 16, where barriers averaged 0.9 eV. Three slower ones hadn't ended, and neither search can find a mechanism that wasn't among its routes.", "On our structures, mostly of non-metals, VASP's single points repeated 133 of r²SCAN+rVV10's barriers to 0.008 eV on average (1% of their mean size), and 159 reaction energies to 0.012 eV (1%). A finer k-mesh moved such values by under 0.01 eV on average (under 1%), and by 0.17 eV at most.", "Energies are electronic ones, extrapolated to no smearing, with no zero-point, thermal or entropy terms and no spin–orbit coupling. They hold for this slab and coverage, and the slab's size wasn't varied for this case."], "doubts": ["Some of these results are doubtful; see the notes after them."], "reacting_bonds": {"site_and_mechanism": "at an OH bonded to one Si, with that group's own hydrogen", "bonds_to_form": ["H84–N96", "Sn85–O83"], "bonds_to_break": ["O83–H84"], "bonds_free_to_break_or_stay": ["Sn85–N96"]}, "outcome": "One saddle was found on the path. The path's largest rise is from the path's end to the products apart.", "values": [{"quantity": "barrier"}, {"quantity": "saddle's energy from the gas", "definition": "The energy of the saddle less that of the reactants apart. It's negative where the saddle lies below the gas's level.", "eV": {"r²SCAN+rVV10": -1.17, "HSE06-D3(BJ)": -1.16, "rev-vdW-DF2": -1.1, "RPBE": 0.47, "ωB97M-V": -1.05}, "agreement": "The slab's 4 methods with dispersion agree on the sign, and span 0.12 eV, or 10% of r²SCAN+rVV10's value. RPBE, without dispersion, has the opposite sign to r²SCAN+rVV10."}, {"quantity": "reverse barrier"}, {"quantity": "largest rise", "definition": "Each method's own largest rise from one state to a later one, between the reactants and the products, among the states that it calculated. In r²SCAN+rVV10 it's from the path's end to the products apart.", "eV": {"r²SCAN+rVV10": 0.59, "HSE06-D3(BJ)": 0.44, "rev-vdW-DF2": 0.47, "RPBE": 0.47, "ωB97M-V": 0.56}, "agreement": "The slab's 4 methods with dispersion span 0.15 eV, or 25% of r²SCAN+rVV10's value.", "zero_point_term_to_add_eV": {"r²SCAN+rVV10": -0.1}}, {"quantity": "adsorption energy", "definition": "The energy of the adsorbed complex less that of the reactants apart. It's negative where the gas binds, before it reacts. Only places near the reacting sites were searched.", "eV": {"r²SCAN+rVV10": -1.25, "HSE06-D3(BJ)": -1.28, "rev-vdW-DF2": -1.2, "RPBE": 0.24, "ωB97M-V": -1.21}, "agreement": "The slab's 4 methods with dispersion agree on the sign, and span 0.08 eV, or 6% of r²SCAN+rVV10's value. RPBE, without dispersion, has the opposite sign to r²SCAN+rVV10."}, {"quantity": "reaction energy", "definition": "The energy of the products apart less that of the reactants apart. It's negative where the step releases energy. The surface after was relaxed from this path's end, and may not be in its lowest form.", "eV": {"r²SCAN+rVV10": -1.31, "HSE06-D3(BJ)": -1.41, "rev-vdW-DF2": -1.25, "RPBE": -0.52, "ωB97M-V": -1.3}, "agreement": "The slab's 4 methods with dispersion agree on the sign, and span 0.16 eV, or 12% of r²SCAN+rVV10's value. RPBE, without dispersion, has the same sign as r²SCAN+rVV10."}, {"quantity": "reaction energy before anything leaves", "definition": "The energy of the path's end less that of the reactants apart.", "eV": {"r²SCAN+rVV10": -1.9, "HSE06-D3(BJ)": -1.84, "rev-vdW-DF2": -1.72, "RPBE": 0.09, "ωB97M-V": -1.86}, "agreement": "The slab's 4 methods with dispersion agree on the sign, and span 0.18 eV, or 9% of r²SCAN+rVV10's value. RPBE, without dispersion, has the opposite sign to r²SCAN+rVV10."}, {"quantity": "desorption energy of what leaves", "definition": "The energy of the products apart less that of the path's end. It includes the surface's relaxation afterwards, and no barrier to it was searched for.", "eV": {"r²SCAN+rVV10": 0.59, "HSE06-D3(BJ)": 0.44, "rev-vdW-DF2": 0.47, "RPBE": -0.61, "ωB97M-V": 0.56}, "agreement": "The slab's 4 methods with dispersion agree on the sign, and span 0.15 eV, or 25% of r²SCAN+rVV10's value. RPBE, without dispersion, has the opposite sign to r²SCAN+rVV10.", "zero_point_term_to_add_eV": {"r²SCAN+rVV10": -0.1}}], "notes": ["A separate search over sites and conformers found no product of this equation alone that lies more than 0.05 eV below this path's."], "states": {"about": "All of these are r²SCAN+rVV10's, unless a key names another method. An atom's number is its place in the cell, and a bonded neighbour is any atom within about 1.3 times the sum of the covalent radii, which at a saddle can be a mere contact. Energies count from the surface before the step, with any arriving gas far away. An imaginary wavenumber is from DFT's curvature along a direction that the optimiser's model gave, so its size is a lower limit. Stiff vibrations are the harmonic ones above 1300 cm⁻¹, of the atoms around the reacting bonds alone. Bader's charges are left out where their basins were doubtful, and on a slab with covalent bonds between like atoms, where their signs can mislead. Löwdin's are on another scale, and are too positive by the electrons that their orbitals miss, as their mean shows. A slab's gap and edges are those of the whole thin slab at its k-points, surface states and underside included, so they aren't the material's own. Those points omit Γ, so they can overstate even the slab's gap, and serve only to compare states. Where a molecule has no bound empty level, its LUMO is a state of its box. The dipole is the whole cell's, and is positive where its positive end is on top.", "in_order": [{"state": "the surface before the step", "is": "a minimum", "lengths_Å": {"O83–H84": 0.96}, "stiff_vibrations_per_cm": [3817], "bonded_neighbours_Å": {"O83": "H84 0.96, Si56 1.67", "H84": "O83 0.96"}, "loewdin_charges_e": {"O83": -0.75, "H84": 0.43, "mean of all atoms": 0.04}, "gap_eV": {"r²SCAN+rVV10": 1.54, "HSE06-D3(BJ)": 1.99}, "band_edges_from_the_vacuum_eV": {"r²SCAN+rVV10": {"highest_filled": -4.92, "lowest_empty": -3.38}, "HSE06-D3(BJ)": {"highest_filled": -5.22, "lowest_empty": -3.23}}, "dipole_e_Å": 0.22}, {"state": "the arriving gas", "is": "a molecule of SnC₈H₂₄N₄", "lengths_Å": {"Sn85–N96": 2.03}, "bonded_neighbours_Å": {"Sn85": "N87 2.03, N105 2.03, N114 2.03, N96 2.03", "N96": "C97 1.45, C95 1.45, Sn85 2.03"}, "loewdin_charges_e": {"Sn85": 1.45, "N96": -0.48, "mean of all atoms": 0.04}, "homo_lumo_gap_eV": {"r²SCAN+rVV10": 3.89, "HSE06-D3(BJ)": 4.82}}, {"state": "the adsorbed complex", "is": "a minimum off the path, the lowest that was found with the gas whole, which may lie at another site", "energy_eV": -1.25, "lengths_Å": {"Sn85–N96": 2.07, "N105–H82": 1.62, "N96–H84": 1.66}, "bonded_neighbours_Å": {"H82": "O81 1.02", "H84": "O83 1.02", "Sn85": "N114 2.02, N87 2.02, N105 2.07, N96 2.07", "N96": "C97 1.47, C95 1.47, Sn85 2.07", "N105": "C104 1.47, C106 1.47, Sn85 2.07"}, "loewdin_charges_e": {"H82": 0.36, "H84": 0.35, "Sn85": 1.46, "N96": -0.44, "N105": -0.44, "mean of all atoms": 0.04}, "gap_eV": {"r²SCAN+rVV10": 1.54, "HSE06-D3(BJ)": 1.99}, "dipole_e_Å": 0.82}, {"state": "the path's start", "is": "a minimum", "energy_eV": -1.19, "lengths_Å": {"H84–N96": 1.58, "Sn85–O83": 2.84, "O83–H84": 1.03, "Sn85–N96": 2.1}}, {"state": "the saddle", "is": "a saddle", "energy_eV": -1.17, "lengths_Å": {"H84–N96": 1.38, "Sn85–O83": 2.69, "O83–H84": 1.12, "Sn85–N96": 2.12}, "angles_deg": {"O83–H84–N96": 151, "Sn85–N96–H84": 84, "H84–O83–Sn85": 64, "N96–Sn85–O83": 59}, "imaginary_wavenumber_per_cm": 250, "bonded_neighbours_Å": {"O83": "H84 1.12, Si56 1.63", "H84": "O83 1.12", "Sn85": "N114 2.01, N87 2.04, N105 2.07, N96 2.12", "N96": "C95 1.46, C97 1.47, Sn85 2.12"}, "loewdin_charges_e": {"O83": -0.8, "H84": 0.34, "Sn85": 1.45, "N96": -0.4, "mean of all atoms": 0.04}, "gap_eV": {"r²SCAN+rVV10": 1.53, "HSE06-D3(BJ)": 1.97}, "dipole_e_Å": 0.63}, {"state": "the path's end", "is": "a minimum", "energy_eV": -1.9, "lengths_Å": {"H84–N96": 1.02, "Sn85–O83": 2.05, "O83–H84": 2.38, "Sn85–N96": 2.3}, "bonded_neighbours_Å": {"O83": "Si56 1.62, Sn85 2.05", "H84": "N96 1.02", "Sn85": "N114 2.02, N87 2.08, N105 2.10, N96 2.30, O83 2.05", "N96": "H84 1.02, C95 1.47, C97 1.48, Sn85 2.30"}, "loewdin_charges_e": {"O83": -0.84, "H84": 0.34, "Sn85": 1.52, "N96": -0.31, "mean of all atoms": 0.04}, "gap_eV": {"r²SCAN+rVV10": 1.5, "HSE06-D3(BJ)": 1.95}, "dipole_e_Å": 0.65}, {"state": "the surface after the step", "is": "a minimum", "lengths_Å": {"Sn85–O83": 1.96}, "bonded_neighbours_Å": {"O83": "Si56 1.64, Sn85 1.96", "Sn85": "O83 1.96, N114 2.00, N87 2.01, N105 2.07"}, "loewdin_charges_e": {"O83": -0.82, "Sn85": 1.54, "mean of all atoms": 0.04}, "gap_eV": {"r²SCAN+rVV10": 1.52, "HSE06-D3(BJ)": 1.96}, "band_edges_from_the_vacuum_eV": {"r²SCAN+rVV10": {"highest_filled": -4.22, "lowest_empty": -2.7}, "HSE06-D3(BJ)": {"highest_filled": -4.51, "lowest_empty": -2.55}}, "dipole_e_Å": 0.66}, {"state": "the leaving gas", "is": "a molecule of C₂H₇N", "lengths_Å": {"H84–N96": 1.01}, "bonded_neighbours_Å": {"H84": "N96 1.01", "N96": "H84 1.01, C97 1.45, C95 1.45"}, "loewdin_charges_e": {"H84": 0.31, "N96": -0.41, "mean of all atoms": 0.04}, "homo_lumo_gap_eV": {"r²SCAN+rVV10": 5.15, "HSE06-D3(BJ)": 5.6}}]}, "structures": {"about": "Positions in Å of the reacting groups and the atoms that hold them, with the vacuum along +z. The slab is periodic in its plane, so two bonded atoms may be printed a cell apart. The minima and saddles are r²SCAN+rVV10's."}, "notes_on_the_results": {"doubts": ["Another proposed path, which might be lower, came to nothing in DFT. The path has a hump, at which no saddle was found."]}, "run_times": ["search for the step's paths with the learned potential PET-MAD and D3(BJ) (121 atoms): 5,418 s on 16 vCPUs (AMD EPYC).", "first guesses at the step's saddles with the learned potential PET-MAD and D3(BJ) (121 atoms): 541 s on 16 vCPUs (AMD EPYC).", "searches for saddles and their ends with a learned potential, and not DFT, 3 runs (121 atoms): 40 to 134 s each on one shared H100.", "turning groups about their bonds, with no energies: 3 s on 4 vCPUs (AMD EPYC).", "relaxations with a learned potential, and not DFT, 2 runs (111 to 121 atoms): 26 to 79 s each on one shared H100.", "checks of the proposed structures with the learned potential PET-MAD and D3(BJ), 2 runs (121 atoms): 67 to 230 s each on 8 vCPUs (AMD EPYC).", "r²SCAN+rVV10 relaxation in our DFT code, with the learned potential PET-MAD choosing the steps, 10 runs (84 to 121 atoms): 41 to 247 s each on 16 vCPUs (AMD EPYC, Intel Xeon).", "r²SCAN+rVV10 single point in our DFT code, with a search for lower electronic states, 13 runs (84 to 121 atoms): 70 to 217 s each on 16 vCPUs (AMD EPYC, Intel Xeon 6975P-C).", "r²SCAN+rVV10 relaxation of a molecule in our DFT code, with the learned potential PET-MAD choosing the steps (37 atoms): 37 s on 16 vCPUs (AMD EPYC).", "r²SCAN+rVV10 single point of a molecule in our DFT code, with a search for lower electronic states (37 atoms): 30 s on 16 vCPUs (AMD EPYC).", "r²SCAN+rVV10 search for saddles and their ends in our DFT code, with the learned potential PET-MAD choosing the steps (121 atoms): 2,779 s on 16 vCPUs (AMD EPYC).", "search for the lowest product with the learned potential PET-MAD and D3(BJ) (121 atoms): 1,281 s on 16 vCPUs (AMD EPYC).", "r²SCAN+rVV10 relaxation of a molecule in our DFT code, with the learned potential PET-MAD choosing the steps, 2 runs (10 atoms): 26 to 40 s each on 8 vCPUs (AMD EPYC, Intel Xeon).", "r²SCAN+rVV10 single point of a molecule in our DFT code, with a search for lower electronic states, 2 runs (10 atoms): 25 to 44 s each on 8 vCPUs (AMD EPYC, Intel Xeon).", "rev-vdW-DF2 single point of a molecule in our DFT code, with a search for lower electronic states (37 atoms): 29 s on 16 vCPUs (AMD EPYC).", "RPBE single point of a molecule in our DFT code, with a search for lower electronic states (37 atoms): 18 s on 16 vCPUs (AMD EPYC).", "HSE06-D3(BJ) single point of a molecule in our DFT code, with a search for lower electronic states (37 atoms): 10 s on one H200.", "ωB97M-V single point of a molecule in our DFT code, with a search for lower electronic states (37 atoms): 23 s on one H200.", "rev-vdW-DF2 single point of a molecule in our DFT code, with a search for lower electronic states (10 atoms): 20 s on 8 vCPUs (AMD EPYC).", "RPBE single point of a molecule in our DFT code, with a search for lower electronic states (10 atoms): 13 s on 8 vCPUs (AMD EPYC).", "HSE06-D3(BJ) single point of a molecule in our DFT code, with a search for lower electronic states (10 atoms): 24 s on 8 vCPUs (AMD EPYC).", "ωB97M-V single point of a molecule in our DFT code, with a search for lower electronic states (10 atoms): 57 s on 8 vCPUs (AMD EPYC).", "rev-vdW-DF2 single point in our DFT code, with a search for lower electronic states (84 atoms): 74 s on 16 vCPUs (Intel Xeon).", "RPBE single point in our DFT code, with a search for lower electronic states (84 atoms): 54 s on 16 vCPUs (Intel Xeon).", "HSE06-D3(BJ) single point in our DFT code, with a search for lower electronic states (84 atoms): 21 s on one H200.", "ωB97M-V single point in our DFT code, with a search for lower electronic states (84 atoms): 45 s on one H200.", "rev-vdW-DF2 single points on 4 structures in our DFT code, with a search for lower electronic states (121 atoms): 337 s on 16 vCPUs (Intel Xeon).", "RPBE single points on 4 structures in our DFT code, with a search for lower electronic states (121 atoms): 397 s on 16 vCPUs (Intel Xeon).", "HSE06-D3(BJ) single points on 4 structures in our DFT code, with a search for lower electronic states (121 atoms): 2,802 s on 16 vCPUs (Intel Xeon).", "ωB97M-V single points on 4 structures in our DFT code, with a search for lower electronic states (121 atoms): 18,431 s on 16 vCPUs (Intel Xeon).", "r²SCAN+rVV10 force constants by finite differences in our DFT code, 6 runs (37 to 121 atoms): 139 to 1,743 s each on 16 vCPUs (AMD EPYC, Intel Xeon, Intel Xeon 6975P-C).", "r²SCAN+rVV10 force constants by finite differences in our DFT code (10 atoms): 162 s on 8 vCPUs (AMD EPYC)."]}